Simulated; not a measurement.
{"formula": "W2O3(PO4)2", "space_group": "P2_1/m", "property": "elastic stiffness", "method": {"name": "r²SCAN, from the stresses under strains of about 1% with the atoms relaxed, at 0 K", "program": "dft", "known_error": "In our tests of r²SCAN on semiconductors and insulators without moments, the bulk modulus was typically 6% from the measured one (167 crystals), and the shear modulus 4%, mostly too high (57)."}, "notes": ["The constants are the independent ones, in Voigt's notation, with x along a and y in the plane of a and b.", "The first three moduli are a polycrystal's, as Hill's means of Reuss's and Voigt's bounds, and they give the sound speeds and the Debye temperature. The hydrostatic bulk modulus is a single crystal's, in the limit of zero pressure. The minimum conductivity is Cahill's estimate of what vibrations alone would carry in the same solid fully disordered, at high temperature, and isn't the crystal's.", "An elastically stable crystal can still have unstable vibrations.", "The values leave out spin–orbit coupling.", "The remaining notes are on the crystal's structure and ground state.", "The gap in r²SCAN is typically 20 to 30% too narrow, by our tests."], "caution": "Some of these results are doubtful; see the notes after them.", "structure": {"cell": {"a": 7.845, "b": 12.541, "c": 7.853, "beta": 92.47}, "sites": [["W", "2e", 0.3601, 0.25, 0.6989], ["W", "2e", 0.6353, 0.25, 0.3086], ["W", "4f", 0.1535, 0.0032, 0.1905], ["P", "2e", 0.0729, 0.25, 0.3464], ["P", "2e", 0.7503, 0.25, 0.8952], ["P", "4f", 0.2513, 0.0044, 0.6154], ["O", "2a", 0, 0, 0], ["O", "2e", 0.2069, 0.25, 0.8434], ["O", "2e", 0.2082, 0.25, 0.4938], ["O", "2e", 0.4496, 0.25, 0.1901], ["O", "2e", 0.5551, 0.25, 0.852], ["O", "2e", 0.5603, 0.25, 0.5176], ["O", "2e", 0.7782, 0.25, 0.0857], ["O", "2e", 0.8964, 0.25, 0.4127], ["O", "4f", 0.0742, 0.0267, 0.6691], ["O", "4f", 0.1044, 0.1514, 0.2346], ["O", "4f", 0.1692, 0.6523, 0.1869], ["O", "4f", 0.2617, 0.5043, 0.42], ["O", "4f", 0.3312, 0.5952, 0.6976], ["O", "4f", 0.3332, 0.0252, 0.0855], ["O", "4f", 0.3729, 0.0977, 0.6686]], "relaxed_in": "r²SCAN", "starting_structure": "a calculated one from the Materials Project"}, "values": {"bulk_modulus_GPa": 63.4, "shear_modulus_GPa": 46.9, "young_modulus_GPa": 113, "poisson_ratio": 0.2, "elastically_stable": true, "elastic_constants_GPa": {"C11": 94.3, "C12": 42.6, "C13": 17.2, "C22": 290, "C23": 28.6, "C33": 121, "C44": 38.5, "C55": 44.0, "C66": 36.9, "C15": 14.0, "C25": 16.9, "C35": 25.6, "C46": 6.3}, "density_g_per_cm3": 5.21, "hydrostatic_bulk_modulus_GPa": 51.0, "bulk_modulus_bounds_GPa": [51.0, 75.8], "shear_modulus_bounds_GPa": [42.1, 51.7], "universal_anisotropy_index": 1.6, "bulk_over_shear_modulus": 1.35, "young_moduli_along_x_y_z_GPa": [84.5, 265, 105], "linear_compressibilities_along_x_y_z_per_TPa": [9.58, 1.72, 8.29], "longitudinal_sound_speed_km_per_s": 4.92, "transverse_sound_speed_km_per_s": 3.0, "mean_sound_speed_km_per_s": 3.31, "debye_temperature_K": 421, "minimum_lattice_thermal_conductivity_W_per_m_K": 1.1}, "ground_state": {"method": "r²SCAN", "program": "dft", "energy_above_hull_meV_per_atom": 5, "magnetic_order": "none"}, "notes_on_the_results": {"notes": ["The crystal is so anisotropic that its polycrystal's bulk modulus, and what follows from that, is only a rough guide.", "The remaining notes are on the crystal's structure and ground state.", "The crystal's relaxation began in space group P2_1 with 60 atoms in the primitive cell, and ended within 0.03 Å of the higher symmetry of space group P2_1/m.", "The crystal lies 5 meV per atom above another structure of this formula, one from the Materials Project in space group Pnma."]}, "run_times": {"this_property": ["r²SCAN relaxation in a fixed cell for the elastic constants, 6 runs (60 atoms, 36 k-points): from 53 s (7 steps) to 2.5 min (8 steps) on 16 vCPUs, summing to 9.9 min.", "r²SCAN relaxation in a fixed cell for the elastic constants, 3 runs (60 atoms, 36 k-points): from 4 s (1 step) to 7 s (8 steps) on one H100 GPU, summing to 17 s.", "Together these used 2.6 vCPU-hours and 17 s of an H100."]}}